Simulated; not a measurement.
{"formula": "NaV2AsO8", "space_group": "C2/m", "property": "spin–orbit splittings at the band edges", "method": {"name": "r²SCAN with spin–orbit coupling", "program": "dft", "known_error": "In our tests on 11 semiconductors with no atom heavier than tellurium, r²SCAN's split-off energies were typically 5% under the measured ones (in Carrier and Wei, arXiv:cond-mat/0403409), while its gaps are usually too narrow, and its spin splittings have had only one test against measurement (Sakano et al., arXiv:1205.3005)."}, "notes": ["The bands, and so the gap, were made self-consistent with spin–orbit coupling, with no atom moved.", "The crystal has an inversion, which with time reversal keeps every level twofold, so no band's spins are split.", "Coordinates of k are in the reciprocal axes of the conventional cell.", "The remaining notes are on the crystal's structure and ground state.", "In a chromate or an alkali metal's vanadate, the gap in r²SCAN can be too wide, as four were by 15 to 23% in our tests."], "values": {"r²SCAN_gap_without_the_coupling_eV": 2.78, "r²SCAN_gap_with_the_coupling_eV": 2.78, "valence_top_at": "zone-boundary point k = (0, 0, 0.5)", "conduction_bottom_at": "near k = (0.05, 0.61, −0.04)", "valence_spin_splitting_meV": 0, "valence_spin_splitting_coefficient_α_eV_Å": 0, "conduction_spin_splitting_meV": 0, "conduction_spin_splitting_coefficient_α_eV_Å": 0}, "structure": {"cell": {"a": 8.372, "b": 5.484, "c": 6.744, "beta": 89.41}, "sites": [["Na", "2a", 0, 0, 0], ["V", "4i", 0.3628, 0, 0.2828], ["As", "2c", 0, 0, 0.5], ["O", "4i", 0.2156, 0, 0.4615], ["O", "4i", 0.2902, 0, 0.0644], ["O", "8j", 0.0205, 0.2304, 0.6929]], "relaxed_in": "r²SCAN", "starting_structure": "a calculated one from the Alexandria database"}, "ground_state": {"method": "r²SCAN", "program": "dft", "energy_above_hull_meV_per_atom": 15, "magnetic_order": "none"}, "notes_on_the_results": {"notes": ["Without the coupling, neither edge is a threefold level that lies clear of the other bands, so no split-off energy is given."]}, "run_times": {"this_property": ["r²SCAN+SOC single point with band energies (12 atoms, 60 k-points, with a search for the band edges over many further k-points): 17 s on 16 vCPUs (Intel Xeon)."]}}